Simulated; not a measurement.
{"formula": "CaPd6In5", "space_group": "Cmmm", "property": "optical response and colour of a metal", "method": {"name": "r²SCAN", "program": "our DFT code", "known_error": "In our tests on 21 metals, its reflectance near 633 nm missed the measured one by 4 percentage points in the median, but by 19 to 28 in copper, TiN and AuAl₂, and in an earlier test by 38 in VN."}, "notes": ["The spectrum is that of independent particles, without local fields or spin–orbit coupling. The free electrons' damping isn't calculated, but taken as 0.1 eV. The transitions between bands are smeared by 0.1 eV, and their lifetimes, which would smooth peaks and dips, are left out.", "A reflectance is a flat surface's at normal incidence, and the colour is that of its mirror reflection in daylight. They and ε are means over polarisations. The film is free-standing and has that mean ε, and the sunlight is AM1.5G. The sphere is far smaller than the wavelength, and a value for a range is a mean over photon energy.", "The lowest plasmon is taken as the first energy at which ε₁ rises through zero with an ε₂ under 2, or under 5 if that zero is sharp. The strongest peak of energy loss can lie far higher. Over 8 eV ε₁ often grazes zero, so the plasmon can be many eV wide, and another zero could have counted. Its energy hasn't been tested against measurement."], "structure": {"cell": {"a": 4.67, "b": 14.011, "c": 6.59}, "sites": [["Ca", "2a", 0, 0, 0], ["Pd", "4l", 0, 0.5, 0.2659], ["Pd", "8n", 0, 0.1747, 0.2579], ["In", "2d", 0, 0, 0.5], ["In", "4i", 0, 0.3363, 0], ["In", "4j", 0, 0.3367, 0.5]], "relaxed_in": "r²SCAN", "starting_structure": "a calculated one from the Alexandria database"}, "values": {"unscreened_plasma_energy_of_free_electrons_eV": 6.02, "least_unscreened_plasma_energy_over_polarisations_eV": 5.69, "polarisation_of_plasmon_and_onset": "along a", "lowest_plasmon_eV": 11.66, "interband_onset_eV": null, "reflectance_percent": {"450 nm": 44, "550 nm": 47, "633 nm": 51, "650 nm": 52}, "permittivity_at_633_nm": {"ε1": -3.5, "ε2": 9.0}, "interband_ε2": {"0.5 eV": 61, "0.75 eV": 48, "1 eV": 21, "1.25 eV": 10, "1.5 eV": 6.3, "2 eV": 8.9, "3 eV": 9.2, "5 eV": 6.9}, "plasmonic_quality_−ε1/ε2_at_633_nm": 0.39, "colour_CIELAB": {"L*": 74, "a*": 3, "b*": 4, "C*": 5}, "sunlight_absorbed_by_an_opaque_piece_percent": 33, "daylight_through_a_10_nm_film_percent": 41, "width_of_hyperbolic_range_eV": 0.0, "absorption_of_a_small_sphere_in_water_um2_per_um3": {"400 to 700 nm": 27, "700 to 1350 nm": 5.1}, "mean_interband_ε2_from_800_to_2500_nm": 27}, "ground_state": {"method": "r²SCAN", "program": "our DFT code", "energy_above_hull_meV_per_atom": 21, "magnetic_order": "none"}, "repeats": [{"of": "a metal's optical spectrum", "report": ["Where the record gives no value, any figure that this repeat has for it isn't a value either.", "Optical spectrum by independent particles, in VASP with r²SCAN, on the structure that r²SCAN relaxed in our DFT code, without local fields or spin–orbit coupling. It takes from our DFT code what the highest bands add to ε₁. The free electrons' damping isn't calculated, but taken as 0.1 eV. VASP smears the transitions by 0.25 eV, against 0.1 in our DFT code, so more of the lowest ones' absorption can show at 0.5 eV.", "The free electrons' plasma energy is 5.67 eV (6.2 along a, 5.3 along b and 5.6 along c). The plasmon is given for light polarised along a, where the crystal conducts best. That polarisation's ε₁ first rises through zero at 2.32 eV, but with an ε₂ of 6.9 that is too damped to count as a plasmon. The lowest zero that is sharp, or has little loss, is the plasmon at 11.67 eV.", "The transitions between bands give a mean ε₂ of 90 at 0.5 eV, 24 at 1 eV, 8.5 at 2 eV, 9.3 at 3 eV and 6.9 at 5 eV. Up to 8 eV, it has a peak of 9.9 at 2.7 eV. For light polarised along a, their ε₂ is already over 1 at 0.3 eV, the lowest energy that is looked at, so no onset is given. A clear window, in which it stays under 1 just above the plasmon, is looked for only where the plasmon lies under 5 eV.", "At 633 nm (1.96 eV) the mean ε is −5.1 + 8.9i, so that −ε₁/ε₂ is 0.58, and a flat surface reflects 56%, as a mean over polarisations. By axis it reflects 53% along a, 57% along b and 57% along c, a contrast of 5 points by the unrounded values.", "It reflects 45% at 450 nm, 45% at 550 nm and 58% at 650 nm. In daylight that is a lightness L* of 74, with a* = 7 (red is positive and green negative) and b* = 3 (yellow is positive and blue negative), for a chroma of 8.", "An opaque piece absorbs 33% of sunlight (AM1.5G), and a free film 10 nm thick, with its ε averaged over directions, would pass 43% of daylight.", "A sphere of it in water, far smaller than the wavelength, has a cross-section for absorption, in μm² for each μm³, of 26 from 400 to 700 nm and 5.4 from 700 to 1350 nm, as means over photon energy. It has no strong, clear peak between 0.5 and 5 eV, but rises to 58 by 5 eV. The sphere's plasmon needs ε₁ near −3.5 and a small ε₂.", "From 800 to 2500 nm the transitions between bands give a mean ε₂ of 31. Within that range their ε₂ is 90 at 0.5 eV, 49 at 0.75 eV, 24 at 1 eV, 11 at 1.25 eV and 7.2 at 1.5 eV.", "From 2.32 eV to 3.21 eV, ε₁ is negative for one polarisation and positive for another, and that is the widest of several such stretches. But to count as hyperbolic it has to be larger in size than ε₂ in both, and no such range is 0.05 eV wide. Within that stretch it comes nearest at 2.54 eV, where ε is 1.6 + 8.5i along a, −1.4 + 10i along b and −2.3 + 11i along c.", "These values are from the mean of the spectra on several k-meshes, whose plasma energies are 5.5, 5.7 and 5.9 eV."]}], "notes_on_the_results": {"notes": ["The free electrons' plasma energy is 6.02 eV (6.5 along a, 5.8 along b and 5.7 along c). The plasmon is given for light polarised along a, where the crystal conducts best. That polarisation's ε₁ first rises through zero at 2.36 eV, but with an ε₂ of 7.5 that is too damped to count as a plasmon. The lowest zero that is sharp, or has little loss, is the plasmon at 11.66 eV.", "Up to 8 eV, the mean ε₂ of the transitions between bands has a local peak of 9.6 at 2.7 eV. For light polarised along a, the ε₂ of the transitions between bands is already over 1 at 0.3 eV, the lowest energy that is looked at, so no onset is given. A clear window, in which it stays under 1 just above the plasmon, is looked for only where the plasmon lies under 5 eV.", "The absorption of a small sphere of it in water has no strong, clear peak between 0.5 and 5 eV, but rises to 58 μm² per μm³ by 5 eV. The sphere's plasmon needs ε₁ near −3.5 and a small ε₂.", "From 2.37 eV to 3.22 eV, ε₁ is negative for one polarisation and positive for another, and that is the widest of several such stretches. But to count as hyperbolic it has to be larger in size than ε₂ in both, and no such range is 0.05 eV wide. Within that stretch it comes nearest at 2.68 eV, where ε is 1.5 + 9.2i along a, −2.0 + 10i along b and −2.2 + 9.8i along c."]}, "run_times": {"this_property": ["Our DFT code, r²SCAN single point with independent-particle optics (12 atoms, 270 k-points, 135-point k-mesh for the optics, 193 bands, k·p interpolation between the k-points): 2.7 min on 4 vCPUs (AMD EPYC)."]}}